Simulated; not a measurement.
{"formula": "Mn", "space_group": "Im-3m", "property": "altermagnetism and spin splitting", "method": {"name": "r²SCAN", "program": "dft", "known_error": "Its classing of a given order agreed with a second analysis for all 137 antiferromagnets in our tests, so it is as sure as the calculated order and structure."}, "notes": ["These values belong to the calculated collinear order, which may well not be the real one, and another order would have others.", "In the calculated order, spins are opposed in all of the Mn–Mn pairs at 2.69 Å and in none at 3.10 Å. The real crystal's pattern can be another.", "The remaining notes are on the crystal's structure and ground state.", "r²SCAN can give a metal moments that are too large, or that the real one lacks, and can choose the wrong order.", "r²SCAN's large moments on Mn made several metals' volumes over 5% too large in our tests."], "structure": {"cell": {"a": 3.102}, "sites": [["Mn", "2a", 0, 0, 0]], "relaxed_in": "r²SCAN", "starting_structure": "a calculated one from the Open Quantum Materials Database"}, "values": {"is_altermagnet": false, "largest_spin_moment_within_a_sphere_μB": 3.84}, "measured": ["Measured on Mn (I-43m): ordered moment 0.2 μB (for Mn).", "Measured on Mn (α-Mn, I-43m): ordered moment 1.78 μB (for Mn, second of four inequivalent moments).", "Measured on Mn (α, I-43m): ordered moment 1.83 μB (for Mn, site II, noncollinear antiferromagnetic state, Freeman-Watson form factor, neutron diffraction)."], "ground_state": {"method": "r²SCAN", "program": "dft", "energy_above_hull_meV_per_atom": 0, "magnetic_order": "antiferromagnetic"}, "notes_on_the_results": {"notes": ["It isn't an altermagnet, since a translation takes one spin's atoms to the other's, which makes the two spins' bands the same at every k-point. None of the orders that were searched is one.", "The remaining notes are on the crystal's structure and ground state.", "The crystal's relaxation began in space group P6/mmm with 3 atoms in the primitive cell, and didn't keep that symmetry, though it ended within 0.03 Å of some that it had lacked."]}}